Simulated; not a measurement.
{"formula": "Ag5GaAl2", "space_group": "Pbam", "property": "plasma frequency and Fermi velocity", "method": {"name": "r²SCAN", "program": "The DFT code and BoltzTraP2 26.3.1", "known_error": "In our tests on 28 metals, its plasma frequencies missed the measured ones by 13% in the median and were mostly too high, most of all in the magnets Fe and FeSn, at 1.7 and 2.6 times the measured."}, "notes": ["BoltzTraP2 interpolated the bands from 2376 irreducible k-points. The sums over the Fermi surface are at 300 K, without spin–orbit coupling. The plasma frequency is Drude's, unscreened. All electrons are taken to have one mean free path λ, which isn't calculated. Correlations that make electrons heavier are left out."], "values": {"plasma_frequency_eV": 6.95, "rms_fermi_velocity_1e5_m_per_s": 10.7, "resistivity_times_mean_free_path_1e-16_ohm_m2": 11.6, "lowest_plasma_frequency_eV": 6.44, "highest_plasma_frequency_eV": 7.39, "resistivity_times_mean_free_path_along_best_axis_1e-16_ohm_m2": 10.5, "resistivity_times_mean_free_path_along_worst_axis_1e-16_ohm_m2": 13.3}, "structure": {"cell": {"a": 5.743, "b": 11.468, "c": 4.016}, "sites": [["Ag", "2a", 0, 0, 0], ["Ag", "4g", 0.0079, 0.2541, 0], ["Ag", "4h", 0.2404, 0.6197, 0.5], ["Ga", "2c", 0, 0.5, 0], ["Al", "4h", 0.2394, 0.8697, 0.5]], "relaxed_in": "r²SCAN", "starting_structure": "a calculated one from the Alexandria database"}, "ground_state": {"method": "r²SCAN", "program": "dft", "energy_above_hull_meV_per_atom": 59, "magnetic_order": "none"}, "notes_on_the_results": {"notes": ["The plasma frequency is 7.39 eV along c, 7.00 along a and 6.44 along b, with a root mean square of 6.95. On their own k-mesh, these sums have 0.27 states per eV and atom at the Fermi level.", "The resistivity times λ is 10.5 × 10⁻¹⁶ Ω m² along c, 11.2 along a and 13.3 along b, with a harmonic mean of 11.6."]}, "run_times": {"this_property": ["r²SCAN single point with band energies, 13 runs (16 atoms, 180 k-points): from 12 s (bands at 150 k-points) to 89 s (bands at 320 k-points) on 16 vCPUs, summing to 8.9 min.", "BoltzTraP2, band interpolation and Boltzmann transport, 5 runs (16 atoms, 10 bands): from 14 s (64 irreducible k-points) to 55 s (2,376 irreducible k-points) on 4 vCPUs (AMD EPYC), summing to 2.2 min.", "Together these used 2.5 vCPU-hours."]}}